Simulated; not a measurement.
{"formula": "Nb9Co4Ge", "space_group": "I4/mcm", "property": "electric field gradients and quadrupole couplings", "method": {"name": "r²SCAN", "program": "dft", "known_error": "In our tests on 74 crystals, none a known magnet or with a U, 83 quadrupole couplings lay typically 10% from the measured ones, but small ones can be far off, and in four salts with nearly degenerate d orbitals Fe's Mössbauer splittings were mostly 1.6 to 3 times too large."}, "notes": ["The gradients are for atoms at rest. Vzz is the tensor's principal value of largest size. A coupling is the size of eQVzz/h, for the isotope's tabulated quadrupole moment Q (Stone, IAEA, INDC(NDS)-0833, 2021). A site's number counts its element's sites in the structure's order.", "The remaining notes are on the crystal's structure and ground state.", "r²SCAN puts the magnetic metals Cr, Fe and Co too low in energy beside many of their compounds, so one that has been made can seem unstable, most of all where that element is among its competing phases.", "r²SCAN can give a metal moments that are too large, or that the real one lacks, and can choose the wrong order."], "caution": "Some of these results are doubtful; see the notes after them.", "structure": {"cell": {"a": 13.106, "c": 5.078}, "sites": [["Nb", "4b", 0, 0.5, 0.25], ["Nb", "16k", 0.0691, 0.2949, 0], ["Nb", "16k", 0.0863, 0.8339, 0], ["Co", "8e", 0.25, 0.25, 0.25], ["Co", "8h", 0.1325, 0.6325, 0], ["Ge", "4a", 0, 0, 0.25]], "relaxed_in": "r²SCAN", "starting_structure": "a calculated one from the Materials Project"}, "values": {"sites": {"Nb1": {"Vzz_1e21_V_per_m2": 14.3, "asymmetry": 0.01, "Vzz_axis": "along c (towards a neighbouring Nb)", "isotope": "93Nb", "quadrupole_coupling_size_MHz": 111, "highest_NQR_line_MHz": 18.4}, "Nb2": {"Vzz_1e21_V_per_m2": 13.8, "asymmetry": 0.05, "Vzz_axis": "at right angles to c (towards a neighbouring Nb)", "isotope": "93Nb", "quadrupole_coupling_size_MHz": 107, "highest_NQR_line_MHz": 17.8}, "Nb3": {"Vzz_1e21_V_per_m2": 2.41, "asymmetry": 0.17, "Vzz_axis": "at right angles to c (towards a neighbouring Nb)", "isotope": "93Nb", "quadrupole_coupling_size_MHz": 18.7, "highest_NQR_line_MHz": 3.11}, "Co1": {"Vzz_1e21_V_per_m2": -3.14, "asymmetry": 0.61, "isotope": "59Co", "quadrupole_coupling_size_MHz": 31.9, "highest_NQR_line_MHz": 6.56}, "Co2": {"Vzz_1e21_V_per_m2": 2.84, "asymmetry": 0.58, "isotope": "59Co", "quadrupole_coupling_size_MHz": 28.9, "highest_NQR_line_MHz": 5.97}, "Ge": {"Vzz_1e21_V_per_m2": 11.7, "asymmetry": 0.02, "isotope": "73Ge", "quadrupole_coupling_size_MHz": 55.3, "highest_NQR_line_MHz": 9.22}}}, "ground_state": {"method": "r²SCAN", "program": "dft", "energy_above_hull_meV_per_atom": 39, "magnetic_order": "antiferromagnetic", "kind_of_order_is_decided_in_this_method": false}, "notes_on_the_results": {"notes": ["By Löwdin's projections, Nb1's d orbitals hold 4.41 electrons, and dxy + dx²−y² − (dxz + dyz)/2 − dz² is −0.25, with z along the axis of Vzz; Nb2's d orbitals hold 4.38 electrons, and dxy + dx²−y² − (dxz + dyz)/2 − dz² is −0.26, with z along the axis of Vzz; Nb3's d orbitals hold 4.37 electrons, and dxy + dx²−y² − (dxz + dyz)/2 − dz² is −0.10, with z along the axis of Vzz. These counts move charge from anions to cations, so they compare only between sites with like neighbours, and to about 0.03 electron. A positive imbalance makes Vzz more positive, but uneven p orbitals, which aren't counted, often outweigh it.", "At Co1, Co2 and Ge, a coarser mesh of k-points may change the gradient by up to a quarter, or by 0.04 × 10²¹ V/m² where it is small.", "The gradients are those of the magnetic state, whose order, uneven filling of the orbitals or slight distortion can give a site a gradient or an asymmetry that the structure's symmetry forbids. Where it makes a site's atoms differ, the largest is given. Vzz runs from +2.15 to +2.41 at Nb3. An NQR line leaves out the hyperfine field of that order, which would split it.", "The remaining notes are on the crystal's structure and ground state.", "The magnetic order is undecided, since the lowest states are too close to rank with confidence.", "In its magnetic order, a distortion shifts atoms by up to 0.01 Å, which is averaged out in the structure that is given."]}, "run_times": {"this_property": ["r²SCAN single point with electric field gradients, 2 runs (28 atoms, spin-polarised): 7.9 min (144 k-points) and 19 min (320 k-points) on 16 vCPUs (AMD EPYC).", "r²SCAN single point (28 atoms, 288 k-points, spin-polarised): 12 min on 16 vCPUs (AMD EPYC).", "Together these used 10 vCPU-hours."]}}